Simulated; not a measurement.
{"formula": "CaNi2F6", "space_group": "P-31m", "property": "band gap and magnetic moments under pressure", "method": {"name": "r²SCAN+U (U = 2.4 eV on Ni), from cells of slightly less and more volume with the shape and atoms relaxed, at 0 K", "program": "dft", "known_error": "In our tests of r²SCAN on nine mostly stiff crystals without moments, the gap's dE/d ln V was on average 1.0 eV from the measured one and its dE/dP 7 meV per GPa, though a soft crystal's error per GPa can be many times that, and those tests say nothing of a magnet's slopes."}, "notes": ["The remaining notes are on the crystal's structure and ground state.", "In our tests on five chlorides and bromides, the gap in r²SCAN with a U was up to 1.5 eV too narrow. We have tested no fluoride, whose gap may be several eV too narrow.", "r²SCAN+U can choose the wrong magnetic order, or give one to a crystal that really has none."], "caution": "Some of these results are doubtful; see the notes after them.", "values": {"gap_slope_with_pressure_meV_per_GPa": 7.0, "gap_slope_with_log_volume_eV": -0.6, "least_direct_gap_slope_with_log_volume_eV": -0.52, "log_moment_slope_with_log_volume": -0.01, "hydrostatic_bulk_modulus_GPa": 85.4}, "structure": {"cell": {"a": 5.188, "c": 4.902}, "sites": [["Ca", "1a", 0, 0, 0], ["Ni", "2d", "1/3", "2/3", 0.5], ["F", "6k", 0.3525, 0, 0.2765]], "relaxed_in": "r²SCAN+U (U = 2.4 eV on Ni)", "starting_structure": "a calculated one from the Alexandria database"}, "ground_state": {"method": "r²SCAN+U", "program": "dft", "energy_above_hull_meV_per_atom": 15, "band_gap_eV": 5.29, "magnetic_order": "ferromagnetic", "kind_of_order_is_decided_in_this_method": false}, "notes_on_the_results": {"notes": ["With 2% less and more volume (steps of 0.02 in ln V), and the shape and atoms relaxed, in the same magnetic order, the pressure changes by +1.78 and −1.64 GPa, which is a bulk modulus of 85.4 GPa. Each 1% of volume changes a by 0.22% and c by 0.57%.", "The r²SCAN+U gap changes by +12 meV when squeezed and by −12 meV when stretched, so dE/d ln V is −0.60 eV and dE/dP is 7.0 meV per GPa.", "The least direct gap changes by +10 meV when squeezed and by −11 meV when stretched, so its dE/d ln V is −0.52 eV and its dE/dP is 6.1 meV per GPa.", "The integral of the spin density's size, which is 0.45 μB per atom, changes by +0.02% when squeezed and by −0.02% when stretched, so d ln m/d ln V is −0.01. The net moment doesn't change.", "A slope of under 1 eV in the volume is within the method's error, so even its sign is unsure.", "The remaining notes are on the crystal's structure and ground state.", "The magnetic order is undecided, since the lowest states are too close to rank with confidence.", "The gap depends on the order: in r²SCAN+U and on the same k-points, another state, with opposed spins and no net moment, has a gap that is 0.09 eV wider."]}, "run_times": {"this_property": ["r²SCAN+U relaxation in a fixed cell, 5 runs (9 atoms, 392 k-points, spin-polarised): from 8 s (1 step) to 15 s (4 steps) on 16 vCPUs (AMD EPYC), summing to 56 s.", "r²SCAN+U single point with band energies, 3 runs (9 atoms, 392 k-points, bands at 38 k-points, spin-polarised): 14 to 21 s each on 4 vCPUs (AMD EPYC), summing to 55 s.", "Together these used 19 vCPU-minutes."]}}